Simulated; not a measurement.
{"material": "amorphous Si₈₁Na₁₁B₈ oxide", "family": "silicate glasses and oxynitrides", "design": {"base": "Si", "second": "B", "second_percent": 8, "third": "Na", "third_percent": 11, "fourth": null, "fourth_percent": 0, "nitrogen": 0}, "nominal_atomic_percent": {"B": 2.86, "Na": 3.94, "O": 64.22, "Si": 28.98}, "method": "One cell of this glass, which learned potentials quenched from the melt and DFT then relaxed. One cell's values scatter about the glass's. Springs kept the hot anions from pairing. So fast a quench leaves more disorder than a real glass has, and the composition may really crystallise or unmix. VASP then calculated the cells in r²SCAN+rVV10 at one k-point, without spin. A cell counts as relaxed if no force is over 0.15 eV/Å. A learned potential proposes how the ions follow a strain or a field, and directions in which it slides are pinned. That can leave one cell's modulus a fifth too high. The moduli are Voigt's averages, an upper bound. Neighbours are counted within 1.32 times the cation's usual distance to its three nearest anions, and their means are over the cations. The mean bond length averages each kind of bond's median. The formation energy is from the elements' crystals and molecules, whose runs had their own cutoff and k-meshes, with no correction. The electrons' responses are plain r²SCAN's. The spectrum is of independent electrons on a finer mesh, with the empty bands raised by HSE06's shift. Tauc's line is fitted where α is 30,000 to 200,000 per cm, and no gap is given where it ends well below the cells' lowest transitions. The index is at 633 nm, from ε∞ in a finite field, with that spectrum's dispersion.", "check_against_measurements": {"summary": "Against measurements on dense films and bulk glasses of oxides and oxynitrides, this method's mean error, and its root-mean-square error in a change, were: density 1% low and 5% (45 cases); Young's modulus 18% low and 21% (29 cases); index 1% high and 3% (34 cases); dielectric constant κ 3% low and 37% (76 cases); Tauc gap 13% low and 23% (31 cases, and 1 with no value). Over amorphous materials of all sorts, they were 1% high and 2% for 50 bond lengths, and 1% high and 13% for 53 coordination numbers. No formation energy or thermal conductivity was compared.", "properties": {"density": {"bar": "met", "least_change_taken_as_resolved": "12%"}, "Young's modulus": {"bar": "missed, with an error in a change of 21% (23% among films), against a bar of 11% and 64% for predicting no change", "least_change_taken_as_resolved": "26%"}, "refractive index": {"bar": "missed, with an error in a change of 4.1% among films, against a bar of 3.5% and 19% for predicting no change", "least_change_taken_as_resolved": "7%"}, "dielectric constant κ": {"bar": "missed, with an error in a change of 37% (45% among films), against a bar of 15% and 90% for predicting no change", "least_change_taken_as_resolved": "57%"}, "Tauc gap": {"bar": "missed, with an error in a change of 23%, against a bar of 9% and 39% for predicting no change", "least_change_taken_as_resolved": "26%"}, "mean bond length": {"bar": "missed, with an error in a change of 2.7% among films, against a bar of 2% and 22% for predicting no change", "least_change_taken_as_resolved": "4%"}, "mean coordination number": {"bar": "missed, with an error in a change of 13% (15% among films), against a bar of 10% and 69% for predicting no change", "least_change_taken_as_resolved": "17%"}}}, "atoms_in_the_cell": {"B": 3, "Na": 3, "O": 64, "Si": 29}, "density_g_per_cm3": 2.087, "youngs_modulus_gpa": 47.709, "mean_coordination": 3.971, "mean_bond_length_angstrom": 1.693, "formation_energy_ev_per_atom": -2.877, "bulk_modulus_gpa": 26.274, "shear_modulus_gpa": 19.923, "failures": [], "structure_from_the_learned_potential": {"cubic_cell_side_angstrom": 11.591, "positions_angstrom": {"B": [[5.508, 5.056, 0.51], [6.7, 11.496, 1.963], [3.179, 0.337, 1.523]], "Na": [[9.682, 6.166, 5.104], [1.181, 10.785, 8.815], [9.46, 2.071, 11.563]], "O": [[6.033, 0.162, 3.138], [4.304, 10.778, 10.668], [10.212, 2.938, 2.277], [7.034, 1.231, 7.985], [11.198, 6.373, 11.273], [6.209, 0.298, 0.789], [10.965, 3.219, 7.246], [9.227, 11.053, 11.296], [5.283, 7.687, 7.316], [10.199, 0.632, 1.795], [0.442, 7.816, 1.81], [10.681, 5.791, 7.465], [10.048, 9.51, 1.74], [7.761, 2.8, 10.535], [9.593, 4.443, 0.399], [8.816, 6.155, 10.164], [10.721, 4.321, 9.644], [3.141, 6.286, 7.032], [11.203, 8.841, 4.072], [4.517, 1.484, 7.355], [6.748, 5.479, 6.78], [10.571, 2.789, 4.628], [6.788, 11.003, 10.127], [5.333, 1.641, 10.27], [2.176, 10.81, 4.553], [5.872, 3.486, 8.683], [8.448, 10.61, 8.565], [2.956, 10.967, 7.138], [0.841, 10.36, 2.371], [1.068, 7.397, 8.153], [11.446, 5.314, 2.06], [10.595, 8.005, 6.358], [3.499, 8.34, 11.496], [7.318, 7.673, 5.616], [8.742, 3.998, 6.029], [2.452, 0.878, 2.546], [9.865, 10.509, 5.642], [1.683, 10.109, 10.716], [6.284, 2.964, 6.143], [4.82, 7.08, 4.89], [6.864, 7.006, 3.135], [10.22, 8.002, 8.931], [3.232, 10.56, 1.353], [5.62, 10.674, 7.784], [6.004, 9.34, 4.086], [2.045, 6.158, 0.609], [3.062, 8.667, 5.955], [0.184, 0.854, 3.806], [8.281, 8.74, 10.502], [7.89, 10.817, 2.018], [9.076, 0.872, 3.944], [7.387, 11.214, 5.45], [6.431, 4.952, 1.564], [5.464, 4.119, 11.152], [1.359, 4.793, 8.295], [3.801, 1.195, 0.688], [8.868, 5.287, 2.778], [6.86, 4.633, 4.236], [7.724, 7.498, 8.227], [4.805, 11.286, 5.389], [3.005, 6.374, 9.753], [0.708, 9.873, 6.415], [9.278, 1.357, 6.458], [4.636, 6.11, 0.435]], "Si": [[7.147, 4.261, 5.786], [5.895, 2.328, 7.586], [3.308, 6.762, 11.346], [10.07, 5.325, 10.743], [9.903, 2.811, 6.063], [10.979, 9.379, 5.574], [11.093, 7.342, 7.757], [4.963, 0.514, 11.343], [0.52, 6.419, 1.036], [8.897, 0.196, 5.382], [6.923, 11.318, 8.518], [1.405, 11.536, 3.314], [11.432, 9.137, 2.469], [10.048, 4.485, 1.956], [11.359, 4.469, 8.166], [4.492, 11.514, 6.958], [6.224, 7.789, 4.385], [9.366, 10.931, 1.359], [6.763, 7.072, 7.037], [10.403, 1.625, 3.291], [2.197, 6.202, 8.368], [7.217, 5.439, 2.866], [6.095, 10.906, 4.501], [3.074, 9.933, 11.401], [4.037, 7.422, 6.293], [8.736, 7.6, 9.466], [2.267, 10.069, 5.953], [6.255, 3.011, 10.244], [8.271, 10.333, 10.216]]}}, "structure_relaxed_by_dft": {"cubic_cell_side_angstrom": 11.556, "positions_angstrom": {"B": [[5.528, 5.045, 0.523], [6.588, 11.526, 1.944], [3.039, 0.384, 1.424]], "Na": [[9.727, 6.082, 5.095], [1.096, 10.69, 8.718], [9.468, 2.058, 11.533]], "O": [[6.018, 0.206, 3.176], [4.233, 10.783, 10.558], [10.21, 2.922, 2.277], [7.014, 1.221, 7.972], [11.214, 6.291, 11.188], [5.979, 0.386, 0.836], [10.993, 3.182, 7.216], [9.268, 11.011, 11.244], [5.288, 7.697, 7.291], [10.157, 0.63, 1.809], [0.382, 7.805, 1.735], [10.665, 5.753, 7.495], [9.933, 9.487, 1.81], [7.761, 2.791, 10.508], [9.562, 4.425, 0.413], [8.819, 6.11, 10.108], [10.695, 4.22, 9.627], [3.17, 6.249, 7.008], [11.181, 8.761, 4.057], [4.496, 1.493, 7.343], [6.733, 5.473, 6.779], [10.512, 2.786, 4.62], [6.794, 10.989, 10.157], [5.304, 1.665, 10.202], [2.186, 10.778, 4.518], [5.889, 3.5, 8.648], [8.416, 10.558, 8.544], [2.92, 10.935, 7.135], [0.804, 10.321, 2.358], [1.102, 7.362, 8.128], [11.455, 5.287, 2.037], [10.579, 7.946, 6.351], [3.537, 8.34, 11.447], [7.322, 7.659, 5.592], [8.733, 3.976, 6.073], [2.357, 0.902, 2.49], [9.81, 10.43, 5.606], [1.629, 10.02, 10.628], [6.276, 2.946, 6.114], [4.827, 7.063, 4.864], [6.874, 7.002, 3.106], [10.225, 7.992, 8.926], [3.162, 10.574, 1.277], [5.574, 10.646, 7.826], [6.007, 9.328, 4.053], [2.086, 6.172, 0.625], [3.06, 8.64, 5.933], [0.144, 0.817, 3.847], [8.271, 8.699, 10.498], [7.786, 10.858, 1.887], [9.011, 0.864, 3.947], [7.346, 11.178, 5.483], [6.448, 4.922, 1.574], [5.461, 4.106, 11.131], [1.39, 4.76, 8.303], [3.581, 1.25, 0.531], [8.885, 5.283, 2.787], [6.89, 4.645, 4.245], [7.735, 7.497, 8.2], [4.774, 11.219, 5.41], [3.047, 6.355, 9.727], [0.702, 9.841, 6.376], [9.282, 1.319, 6.469], [4.675, 6.116, 0.443]], "Si": [[7.145, 4.253, 5.796], [5.884, 2.328, 7.564], [3.347, 6.759, 11.312], [10.052, 5.258, 10.698], [9.885, 2.784, 6.076], [10.939, 9.316, 5.551], [11.087, 7.306, 7.756], [4.833, 0.568, 11.259], [0.543, 6.394, 1.001], [8.862, 0.175, 5.387], [6.895, 11.283, 8.534], [1.369, 11.495, 3.307], [11.356, 9.099, 2.458], [10.049, 4.467, 1.957], [11.359, 4.42, 8.163], [4.459, 11.48, 6.976], [6.23, 7.777, 4.361], [9.306, 10.914, 1.351], [6.765, 7.069, 7.019], [10.351, 1.614, 3.302], [2.233, 6.168, 8.348], [7.233, 5.433, 2.867], [6.071, 10.88, 4.514], [3.031, 9.901, 11.304], [4.046, 7.401, 6.269], [8.737, 7.573, 9.446], [2.264, 10.04, 5.925], [6.256, 3.018, 10.21], [8.269, 10.292, 10.198]]}}, "run_times": ["melt and quench on the learned potential PET-MAD-S 1.6 (with VASP's single points, to correct its pressure), 6 runs (98 to 102 atoms): 5,815 to 9,547 s each on 4 vCPUs (AMD EPYC).", "r²SCAN+rVV10 relaxation in VASP, 6 runs (98 to 102 atoms): 275 to 2,657 s each on 16 vCPUs (AMD EPYC, Intel Xeon).", "r²SCAN response to a field in VASP, 4 runs (98 to 102 atoms): 1,157 to 1,918 s each on 16 vCPUs (AMD EPYC).", "r²SCAN response to a field in VASP (again, by damped steps, as the Born charges had missed their sum rule), 3 runs (99 to 102 atoms): 965 to 1,435 s each on 16 vCPUs (Intel Xeon).", "r²SCAN+rVV10 force constants in VASP, 4 runs (98 to 102 atoms): 546 to 1,412 s each on 16 vCPUs (AMD EPYC, Intel Xeon).", "r²SCAN+rVV10 elastic constants in VASP, 6 runs (98 to 102 atoms): 1,599 to 2,388 s each on 16 vCPUs (AMD EPYC, Intel Xeon).", "HSE06 levels in VASP, 4 runs (98 to 102 atoms): 125 to 173 s each on 16 vCPUs (AMD EPYC).", "r²SCAN optical spectrum in VASP, 4 runs (98 to 102 atoms): 533 to 931 s each on 16 vCPUs (AMD EPYC)."]}